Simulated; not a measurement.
{"formula": "CaMg2Ga2N4", "space_group": "Cm", "property": "surface energy and band edges", "of": {"face": "(1 0 0)", "terminations": ["Ca, with N at 0.51 Å beneath it as cut", "N, with Mg at 0.36 Å beneath it as cut"]}, "method": {"name": "r²SCAN on a slab", "program": "dft"}, "notes": ["The cut breaks 7.5 Ca–N (2.58 Å), 3.7 Ga–N (1.96 Å) and 3.7 Mg–N (2.04 Å) bonds per nm², for the two new faces together.", "The slab's two sides differ, so its energy and stress are their means, and any pair of numbers is in the order of the terminations.", "The slab is bare and stoichiometric. A learned potential (PET-OMat) chose its cut.", "The remaining notes are on the crystal's structure and ground state.", "The gap in r²SCAN is typically 20 to 30% too narrow, by our tests."], "caution": "Some of these results are doubtful; see the notes after them.", "values": {"mean_surface_energy_J_per_m2": null, "ionisation_energy_eV": null, "electron_affinity_eV": null}, "structure": {"cell": {"a": 11.35, "b": 3.291, "c": 8.157, "beta": 132.48}, "sites": [["Ca", "2a", 0, 0, 0], ["Mg", "2a", 0.2049, 0, 0.8536], ["Mg", "2a", 0.6699, 0, 0.4882], ["Ga", "2a", 0.4126, 0, 0.6173], ["Ga", "2a", 0.8525, 0, 0.2175], ["N", "2a", 0.2808, 0, 0.6911], ["N", "2a", 0.4386, 0, 0.1908], ["N", "2a", 0.6272, 0, 0.9137], ["N", "2a", 0.8484, 0, 0.4473]], "relaxed_in": "r²SCAN", "starting_structure": "a calculated one, made by putting other elements into a structure from the Materials Project or the Crystallography Open Database and relaxing it with the learned potential PET-OMat", "slab": {"atoms": 45, "thickness_A": 20.9, "surface_cell": {"a": 3.29, "b": 8.16, "gamma": 90.0}}}, "ground_state": {"method": "r²SCAN", "program": "dft", "energy_above_hull_meV_per_atom": 14, "magnetic_order": "none"}, "notes_on_the_results": {"notes": ["As cut, the slab has an electric field inside, from a polar cut or from charge that passes between its sides, and it wasn't relaxed. Another termination of this face needn't have one. Such a field tilts a slab's levels, and makes its energy depend on its thickness. So its figures are unreliable, and none is given as a value."], "on_the_method": {"known_error": "None applies, since it gives no value."}}, "run_times": {"this_property": ["The learned potential PET-OMat, first guess at the structure, which DFT may not use (9 atoms): 8 s on 4 vCPUs (Intel Xeon).", "The learned potential PET-OMat, screening and relaxations of candidate slabs, 5 runs (at most 128 atoms): from 58 s (1 face) to 7.6 min (13 faces) on 16 vCPUs (AMD EPYC), summing to 12 min.", "r²SCAN single point, 22 runs: from 12 s (63 atoms, 4 k-points, cell with vacuum) to 9.2 min (90 atoms, 63 k-points, cell with vacuum) on 16 vCPUs (Intel Xeon), summing to 44 min.", "r²SCAN single point, 6 runs: from 11 s (9 atoms, 135 k-points) to 26 s (18 atoms, 72 k-points) on 4 vCPUs (Intel Xeon), summing to 1.7 min.", "r²SCAN relaxation in a fixed cell, 5 runs (cell with vacuum): from 31 s (63 atoms, 4 k-points, 6 steps) to 5.6 min (90 atoms, 30 k-points, 2 steps) on 16 vCPUs (Intel Xeon), summing to 10 min.", "r²SCAN single point with band energies, 2 runs (bands at 20 k-points, cell with vacuum): 3.6 min (99 atoms, 9 k-points) and 8.7 min (90 atoms, 63 k-points) on 16 vCPUs (Intel Xeon).", "r²SCAN single point with band energies (9 atoms, 81 k-points, bands at 1 k-point): 9 s on 4 vCPUs (Intel Xeon).", "HSE06 single point with band energies (9 atoms, 81 k-points, bands at 1 k-point): 20 s on 16 vCPUs (Intel Xeon).", "HSE06 single point, 2 runs (cell with vacuum): 85 s (63 atoms, 4 k-points) and 6.4 min (54 atoms, 12 k-points) on 16 vCPUs (Intel Xeon).", "Together these used 23 vCPU-hours.", "These runs were for 6 cuts of its faces together."]}}